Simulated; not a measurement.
{"series": "recombinative desorption, as the strain changes (reaction: H* + H* → H₂(g); crystal: Si₀.₅Ge₀.₅; face: (001)-2×1; cover of the other sites: H; at the two atoms of one dimer (Si–H and Si–H))", "what_changes": "the strain", "about": "These values are gathered from the members' own records, and the series may have further members that aren't given here. A pair of members is compared in the methods that have both. The methods disagree on it if two put it in opposite orders, each by more than any stated margin, and it's otherwise too close to tell if one is within that margin. Signs are counted likewise. A percentage is null where the mean size is within the margin. Agreement between methods doesn't show that they're right.", "quantities": [{"quantity": "the barrier from the lowest earlier minimum on the surface to the saddle, in eV", "methods_and_checks": ["Plane-wave PAW DFT on slabs in the DFT code, with no zero-point terms. A learned potential proposed the structures, r²SCAN+rVV10 converged them, and any other method is a single point on those. This sort of step missed our check against measurements. Against 6 measured barriers to the desorption of H₂ from Si, Ge and diamond, and of HCl and HBr from Ge, with zero-point terms added and the lowest of our mechanisms for each, r²SCAN+rVV10 was off by 0.33 eV on average (15% of their mean size), and too high in 4. On the same structures the error was 0.34 eV (15%) in HSE06-D3(BJ), 0.43 eV (19%) in rev-vdW-DF2, 0.49 eV (21%) in RPBE. Of 8 differences over 0.3 eV between those cases, r²SCAN+rVV10 had the right sign in 8, and was off by 0.63 eV (39%) on average. Most of the references rest on desorption peaks with an assumed prefactor, and are uncertain by about 15%. The largest misses, on diamond, are each for one mechanism. RPBE has no dispersion term, so can put a state that dispersion binds, as it does a large adsorbed molecule, far too high. The methods' agreement is therefore also counted without it. A value “on a cluster” is a hybrid's on the slab, corrected to the named method on a cluster that is cut from it, and so isn't independent of that hybrid's."], "members": [{"member": "that of growth on Si", "r²SCAN+rVV10": 2.67, "CCSD(T) on a cluster": 2.93, "HSE06-D3(BJ)": 2.64, "rev-vdW-DF2": 2.48, "RPBE": 2.49, "ωB97M-V": 2.93}, {"member": "none", "r²SCAN+rVV10": 2.66, "CCSD(T) on a cluster": 2.91, "HSE06-D3(BJ)": 2.62, "rev-vdW-DF2": 2.47, "RPBE": 2.49, "ωB97M-V": 2.91}], "agreement": {"margin": 0.03, "all methods but CCSD(T) on a cluster and RPBE": {"on_each_member's_sign": {"agree": 2, "disagree": 0}, "on_each_pair's_order": {"agree": 0, "disagree": 0, "too_close_to_tell": 1}}, "all methods": {"on_each_member's_sign": {"agree": 2, "disagree": 0}, "on_each_pair's_order": {"agree": 0, "disagree": 0, "too_close_to_tell": 1}}, "HSE06-D3(BJ) against r²SCAN+rVV10": {"on_each_member's_sign": {"agree": 2, "disagree": 0}, "on_each_pair's_order": {"agree": 0, "disagree": 0, "too_close_to_tell": 1}, "mean_difference": -0.035, "mean_absolute_difference_as_percent_of_the_mean_size": 1.3, "mean_absolute_difference_in_changes_between_members_as_percent_of_their_mean_size": null}, "rev-vdW-DF2 against r²SCAN+rVV10": {"on_each_member's_sign": {"agree": 2, "disagree": 0}, "on_each_pair's_order": {"agree": 0, "disagree": 0, "too_close_to_tell": 1}, "mean_difference": -0.19, "mean_absolute_difference_as_percent_of_the_mean_size": 7.1, "mean_absolute_difference_in_changes_between_members_as_percent_of_their_mean_size": null}, "ωB97M-V against r²SCAN+rVV10": {"on_each_member's_sign": {"agree": 2, "disagree": 0}, "on_each_pair's_order": {"agree": 0, "disagree": 0, "too_close_to_tell": 1}, "mean_difference": 0.255, "mean_absolute_difference_as_percent_of_the_mean_size": 9.6, "mean_absolute_difference_in_changes_between_members_as_percent_of_their_mean_size": null}, "CCSD(T) on a cluster against r²SCAN+rVV10": {"on_each_member's_sign": {"agree": 2, "disagree": 0}, "on_each_pair's_order": {"agree": 0, "disagree": 0, "too_close_to_tell": 1}, "mean_difference": 0.255, "mean_absolute_difference_as_percent_of_the_mean_size": 9.6, "mean_absolute_difference_in_changes_between_members_as_percent_of_their_mean_size": null}, "RPBE against r²SCAN+rVV10": {"on_each_member's_sign": {"agree": 2, "disagree": 0}, "on_each_pair's_order": {"agree": 0, "disagree": 0, "too_close_to_tell": 1}, "mean_difference": -0.175, "mean_absolute_difference_as_percent_of_the_mean_size": 6.6, "mean_absolute_difference_in_changes_between_members_as_percent_of_their_mean_size": null}}}, {"quantity": "the largest rise on the whole way from the reactants to the products, any desorption included, in eV", "methods_and_checks": ["Plane-wave PAW DFT on slabs in the DFT code, with no zero-point terms. A learned potential proposed the structures, r²SCAN+rVV10 converged them, and any other method is a single point on those. This sort of step missed our check against measurements. Against 6 measured barriers to the desorption of H₂ from Si, Ge and diamond, and of HCl and HBr from Ge, with zero-point terms added and the lowest of our mechanisms for each, r²SCAN+rVV10 was off by 0.33 eV on average (15% of their mean size), and too high in 4. On the same structures the error was 0.34 eV (15%) in HSE06-D3(BJ), 0.43 eV (19%) in rev-vdW-DF2, 0.49 eV (21%) in RPBE. Of 8 differences over 0.3 eV between those cases, r²SCAN+rVV10 had the right sign in 8, and was off by 0.63 eV (39%) on average. Most of the references rest on desorption peaks with an assumed prefactor, and are uncertain by about 15%. The largest misses, on diamond, are each for one mechanism. RPBE has no dispersion term, so can put a state that dispersion binds, as it does a large adsorbed molecule, far too high. The methods' agreement is therefore also counted without it. A value “on a cluster” is a hybrid's on the slab, corrected to the named method on a cluster that is cut from it, and so isn't independent of that hybrid's."], "members": [{"member": "that of growth on Si", "r²SCAN+rVV10": 2.67, "CCSD(T) on a cluster": 2.93, "HSE06-D3(BJ)": 2.64, "rev-vdW-DF2": 2.48, "RPBE": 2.49, "ωB97M-V": 2.93}, {"member": "none", "r²SCAN+rVV10": 2.66, "CCSD(T) on a cluster": 2.91, "HSE06-D3(BJ)": 2.62, "rev-vdW-DF2": 2.47, "RPBE": 2.49, "ωB97M-V": 2.91}], "agreement": {"margin": 0.03, "all methods but CCSD(T) on a cluster and RPBE": {"on_each_member's_sign": {"agree": 2, "disagree": 0}, "on_each_pair's_order": {"agree": 0, "disagree": 0, "too_close_to_tell": 1}}, "all methods": {"on_each_member's_sign": {"agree": 2, "disagree": 0}, "on_each_pair's_order": {"agree": 0, "disagree": 0, "too_close_to_tell": 1}}, "HSE06-D3(BJ) against r²SCAN+rVV10": {"on_each_member's_sign": {"agree": 2, "disagree": 0}, "on_each_pair's_order": {"agree": 0, "disagree": 0, "too_close_to_tell": 1}, "mean_difference": -0.035, "mean_absolute_difference_as_percent_of_the_mean_size": 1.3, "mean_absolute_difference_in_changes_between_members_as_percent_of_their_mean_size": null}, "rev-vdW-DF2 against r²SCAN+rVV10": {"on_each_member's_sign": {"agree": 2, "disagree": 0}, "on_each_pair's_order": {"agree": 0, "disagree": 0, "too_close_to_tell": 1}, "mean_difference": -0.19, "mean_absolute_difference_as_percent_of_the_mean_size": 7.1, "mean_absolute_difference_in_changes_between_members_as_percent_of_their_mean_size": null}, "ωB97M-V against r²SCAN+rVV10": {"on_each_member's_sign": {"agree": 2, "disagree": 0}, "on_each_pair's_order": {"agree": 0, "disagree": 0, "too_close_to_tell": 1}, "mean_difference": 0.255, "mean_absolute_difference_as_percent_of_the_mean_size": 9.6, "mean_absolute_difference_in_changes_between_members_as_percent_of_their_mean_size": null}, "CCSD(T) on a cluster against r²SCAN+rVV10": {"on_each_member's_sign": {"agree": 2, "disagree": 0}, "on_each_pair's_order": {"agree": 0, "disagree": 0, "too_close_to_tell": 1}, "mean_difference": 0.255, "mean_absolute_difference_as_percent_of_the_mean_size": 9.6, "mean_absolute_difference_in_changes_between_members_as_percent_of_their_mean_size": null}, "RPBE against r²SCAN+rVV10": {"on_each_member's_sign": {"agree": 2, "disagree": 0}, "on_each_pair's_order": {"agree": 0, "disagree": 0, "too_close_to_tell": 1}, "mean_difference": -0.175, "mean_absolute_difference_as_percent_of_the_mean_size": 6.6, "mean_absolute_difference_in_changes_between_members_as_percent_of_their_mean_size": null}}}, {"quantity": "the reaction energy, in eV", "methods_and_checks": ["Plane-wave PAW DFT on slabs in the DFT code, with no zero-point terms. A learned potential proposed the structures, r²SCAN+rVV10 converged them, and any other method is a single point on those. This sort of step missed our check against measurements. Against 6 measured barriers to the desorption of H₂ from Si, Ge and diamond, and of HCl and HBr from Ge, with zero-point terms added and the lowest of our mechanisms for each, r²SCAN+rVV10 was off by 0.33 eV on average (15% of their mean size), and too high in 4. On the same structures the error was 0.34 eV (15%) in HSE06-D3(BJ), 0.43 eV (19%) in rev-vdW-DF2, 0.49 eV (21%) in RPBE. Of 8 differences over 0.3 eV between those cases, r²SCAN+rVV10 had the right sign in 8, and was off by 0.63 eV (39%) on average. Most of the references rest on desorption peaks with an assumed prefactor, and are uncertain by about 15%. The largest misses, on diamond, are each for one mechanism. RPBE has no dispersion term, so can put a state that dispersion binds, as it does a large adsorbed molecule, far too high. The methods' agreement is therefore also counted without it. A value “on a cluster” is a hybrid's on the slab, corrected to the named method on a cluster that is cut from it, and so isn't independent of that hybrid's."], "members": [{"member": "that of growth on Si", "r²SCAN+rVV10": 2.17, "CCSD(T) on a cluster": 2.23, "HSE06-D3(BJ)": 2.14, "rev-vdW-DF2": 1.86, "RPBE": 1.73, "ωB97M-V": 2.33}, {"member": "none", "r²SCAN+rVV10": 2.16, "CCSD(T) on a cluster": 2.22, "HSE06-D3(BJ)": 2.13, "rev-vdW-DF2": 1.86, "RPBE": 1.75, "ωB97M-V": 2.35}], "agreement": {"margin": 0.03, "all methods but CCSD(T) on a cluster and RPBE": {"on_each_member's_sign": {"agree": 2, "disagree": 0}, "on_each_pair's_order": {"agree": 0, "disagree": 0, "too_close_to_tell": 1}}, "all methods": {"on_each_member's_sign": {"agree": 2, "disagree": 0}, "on_each_pair's_order": {"agree": 0, "disagree": 0, "too_close_to_tell": 1}}, "HSE06-D3(BJ) against r²SCAN+rVV10": {"on_each_member's_sign": {"agree": 2, "disagree": 0}, "on_each_pair's_order": {"agree": 0, "disagree": 0, "too_close_to_tell": 1}, "mean_difference": -0.03, "mean_absolute_difference_as_percent_of_the_mean_size": 1.4, "mean_absolute_difference_in_changes_between_members_as_percent_of_their_mean_size": null}, "rev-vdW-DF2 against r²SCAN+rVV10": {"on_each_member's_sign": {"agree": 2, "disagree": 0}, "on_each_pair's_order": {"agree": 0, "disagree": 0, "too_close_to_tell": 1}, "mean_difference": -0.305, "mean_absolute_difference_as_percent_of_the_mean_size": 14.1, "mean_absolute_difference_in_changes_between_members_as_percent_of_their_mean_size": null}, "ωB97M-V against r²SCAN+rVV10": {"on_each_member's_sign": {"agree": 2, "disagree": 0}, "on_each_pair's_order": {"agree": 0, "disagree": 0, "too_close_to_tell": 1}, "mean_difference": 0.175, "mean_absolute_difference_as_percent_of_the_mean_size": 8.1, "mean_absolute_difference_in_changes_between_members_as_percent_of_their_mean_size": null}, "CCSD(T) on a cluster against r²SCAN+rVV10": {"on_each_member's_sign": {"agree": 2, "disagree": 0}, "on_each_pair's_order": {"agree": 0, "disagree": 0, "too_close_to_tell": 1}, "mean_difference": 0.06, "mean_absolute_difference_as_percent_of_the_mean_size": 2.8, "mean_absolute_difference_in_changes_between_members_as_percent_of_their_mean_size": null}, "RPBE against r²SCAN+rVV10": {"on_each_member's_sign": {"agree": 2, "disagree": 0}, "on_each_pair's_order": {"agree": 0, "disagree": 0, "too_close_to_tell": 1}, "mean_difference": -0.425, "mean_absolute_difference_as_percent_of_the_mean_size": 19.6, "mean_absolute_difference_in_changes_between_members_as_percent_of_their_mean_size": null}}}]}